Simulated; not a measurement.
{"formula": "OsOF5", "space_group": "Pna2_1", "property": "magnetic ground state among collinear orders", "method": {"name": "r²SCAN+rVV10", "program": "dft", "known_error": "On insulators without a U in our tests, it told rightly whether a magnet has a net moment or is an antiferromagnet in 124 of 135, missed measured ordered moments by 0.4 μB on average, and gave an order to 9 of 22 that really have none. Its competing phases and elements may have used any of our builds. Put on one zero, their energies agreed within 0.13 meV per atom in nine of ten, but about one magnetic run in fifty ended in another state."}, "notes": ["The moments are spins alone, and a site's is that within a sphere whose radius is about 0.4 of its atom's shortest bond. That holds only a third to three quarters of a 4d or 5d ion's spin.", "A label such as F1 counts that element's sites, in the structure's order.", "The values with spin–orbit coupling rest on a further run, with no atom moved and the spins started along c. All the others leave it out.", "Without a U, the gap in r²SCAN+rVV10 of a compound with moments on an open d shell can be several times too narrow.", "With spin–orbit coupling a gap in r²SCAN+rVV10 is usually too narrow, so it needn't be nearer the real one than the gap without.", "The magnetic orders were compared without spin–orbit coupling, which is strong on Os, and can change which is lowest."], "caution": "Some of these results are doubtful; see the notes after them.", "structure": {"cell": {"a": 9.044, "b": 4.834, "c": 8.332}, "sites": [["Os", "4a", 0.1305, 0.0751, 0], ["O", "4a", 0.2357, 0.9343, 0.1418], ["F", "4a", -0.0001, 0.7818, 0.9858], ["F", "4a", 0.0022, 0.2524, 0.139], ["F", "4a", 0.013, 0.2317, 0.838], ["F", "4a", 0.2377, 0.4009, 0.9847], ["F", "4a", 0.2385, 0.9317, 0.8303]], "relaxed_in": "r²SCAN+rVV10", "starting_structure": "a measured one from the Crystallography Open Database"}, "values": {"magnetic_order": "ferromagnetic", "kind_of_order_is_decided_in_this_method": false, "net_moment_μB_per_formula_unit": 1.0, "magnetisation_T": 0.13, "site_moments_μB": {"Os": 0.36, "O": -0.08, "F1": 0.09, "F2": 0.09, "F4": 0.08, "F5": 0.09}, "with_spin_orbit": {"sizes_of_spin_moments_μB": {"Os": 0.35}, "net_spin_moment_μB_per_formula_unit": 0.97}, "without_it_on_the_same_k_points": {"sizes_of_spin_moments_μB": {"Os": 0.36}, "net_spin_moment_μB_per_formula_unit": 1.0}, "list_of_orders": [{"order": "parallel spins", "energy_meV_per_magnetic_atom": 0}, {"order": "spins opposed in 1/6 of the Os–Os pairs at 4.83 Å and half at 5.28 Å", "energy_meV_per_magnetic_atom": 0.1}, {"order": "spins opposed in 1/3 of the Os–Os pairs at 4.83 Å and all at 5.28 Å", "energy_meV_per_magnetic_atom": 0.3}, {"order": "spins opposed in 1/3 of the Os–Os pairs at 4.83 Å and half at 5.28 Å", "energy_meV_per_magnetic_atom": 0.4}]}, "ground_state": {"method": "r²SCAN+rVV10", "program": "dft", "energy_above_hull_meV_per_atom": 0}, "notes_on_the_results": {"notes": ["By their coarse meshes of k-points, the list's energies can be several meV off.", "The lowest orders that were compared lie within 1 meV per magnetic atom of each other, so in this method the crystal would order only below about 10 K, if at all, unless other pairs of spins couple more strongly.", "Its volume ends 6% smaller than in the measured structure from which it began. The calculation leaves out thermal and zero-point expansion.", "The magnetic order is undecided, since the lowest states are too close to rank with confidence. One of them has opposed spins and no net moment, and the values are for another.", "This is the lowest state found from 14 collinear starts. The list's distances and energies, per Os, are from rougher runs with fewer k-points, on the structure relaxed from parallel spins. The gap depends on the order: in r²SCAN+rVV10 and on the same k-points, another state, with opposed spins and no net moment, has a gap that is 0.06 eV wider. The list leaves out further states, from +0.4 up."]}}